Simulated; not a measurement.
{"formula": "RuSe2", "space_group": "Pa-3", "property": "the band gap as a Kohn–Sham gap plus an explicit derivative discontinuity", "method": {"name": "the GLLB-SC potential, starting from the crystal as relaxed in r²SCAN", "program": "GPAW 26.7.0", "run_in": "GLLB-SC", "in_general": "Kuisma and colleagues' potential (2010) models exact exchange, and jumps when an electron is added. It runs self-consistently on the ground state's structure, in any antiferromagnetic order, without spin–orbit coupling. Against measured gaps (Tran and Blaha's list, 2017), at measured cells, ours err by 0.35 eV without bias for 29 common s–p semiconductors. They average 0.8 eV too high for 19 wide-gap insulators, and 0.9 too low for four copper(I) compounds. GPAW gives the levels and the discontinuity, and our own scripts find the band edges. Any check in JDFTx uses pseudopotentials from an atomic solver of our own, since it can't read GPAW's files."}, "structure": {"cell": {"a": 5.971}, "sites": [["Ru", "4a", 0, 0, 0], ["Se", "8c", 0.3803, 0.3803, 0.3803]], "relaxed_in": "r²SCAN", "starting_structure": "a measured one from the Crystallography Open Database"}, "values": {"band_gap_in_GLLB-SC_in_eV": 1.23, "excess_of_the_least_direct_gap_over_the_band_gap_in_GLLB-SC_in_eV": 0.29}, "notes_on_the_results": {"notes": ["Band gap in GLLB-SC, by GPAW, on the structure that r²SCAN gave: 1.23 eV, indirect, from a point near k = (0.4, 0, 0) to Γ. The least direct gap is 1.52 eV, at Γ. Here k is in the reciprocal axes of the conventional cell.", "The Kohn–Sham levels lie 0.85 eV apart, and the derivative discontinuity raises the empty ones by 0.38 eV.", "Band gap in r²SCAN itself, by our DFT code in the ground state: 0.50 eV, indirect, from a point near k = (0.41, 0, 0) to Γ."]}, "run_times": {"this_calculation": ["GPAW, GLLB-SC ground state and band-edge search (12 atoms, 5×5×5 k-mesh): 2.4 min on 16 vCPUs (Intel Xeon)."]}}